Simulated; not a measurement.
{"fragment": "CH3NC(CH3)NC", "formula": "C4H6N2", "face": "RhAl(110)", "about": "Part of a network of reactions for the thermal atomic layer deposition of RhAl on itself. The slab was cut from the crystal at rev-vdW-DF2's lattice (a = 2.990 Å), and is 6.4 Å thick, with its lowest 50% of atoms held and Al and Rh outermost. In rev-vdW-DF2 it had the lowest surface energy of 8 endings of 5 low-index faces that aren't polar, each in its smallest cell, at chemical potentials midway between those of the film's equilibria with its two neighbouring solids. In rev-vdW-DF2's tests of this slab with Cl, CO and an adatom, a finer k-mesh than the energies' moved an energy of adsorption by up to 0.04 eV (2.3%), a wider cell (where the site was the same) by 0.009 eV (0.5%), and more held layers by 0.06 eV (3.7%), where the percentages are of those energies' mean size.", "method": "Plane-wave PAW DFT. rev-vdW-DF2 made the structures and vibrations, from starts that learned potentials proposed, and r²SCAN+rVV10, optB88-vdW and RPBE are single points on those structures. optB88-vdW is close kin to rev-vdW-DF2, so their agreement shows little, and RPBE has no dispersion, so it binds large fragments too weakly. A star marks what is adsorbed. Each fragment is alone in its cell on a clean face, where a film that grows is crowded and rough. Energies are electronic, with no zero-point energy unless they say so. The slab is Al32Rh32, with its lowest 32 atoms held, in a cell of 1.01 nm² by 25 Å, with a dipole correction. Its k-mesh is 2×2 shifted for structures and 3×3 for energies, which are extrapolated from a Gaussian smearing of 0.2 eV. Each energy had a search for lower electronic states. rev-vdW-DF2's also tested for a magnet, and the other methods have spin only where it found one. Free molecules and solids were relaxed in rev-vdW-DF2 too, in cells and meshes of their own, and each method has one cutoff for them and the slab. Atoms count as bonded within 1.22 times the sum of their covalent radii plus 0.1 Å, and hollows of different stacking aren't told apart. Wavenumbers are with the slab held still, so by the reduced mass the stretch of a bond to one of its atoms is too low, by up to about half where that atom is much the lighter.", "search": "The learned potential PET-MAD relaxed 112 starts, which were made by docking it at random sites. It then tried 96 changes to the lowest. Another learned potential relaxed 144 more starts. DFT relaxed 5 of the proposed structures.", "known_errors": ["Against 9 binding energies of H, O and small molecules on Ru, Rh and Ir, derived from measurements, the mean absolute error was 0.33 eV (29% of the mean size) in rev-vdW-DF2, 0.49 (43%) in r²SCAN+rVV10, 0.33 (29%) in optB88-vdW and 0.29 (25%) in RPBE. In rev-vdW-DF2, all of them were too strong. RPBE's error is mostly that of NH₃ and two alkanes, which it binds too weakly or not at all. In rev-vdW-DF2, 7 differences between them of over 0.2 eV (0.61 on average) were 25% off, and 100% had the right sign. So rev-vdW-DF2 missed our pass mark (0.2 eV and 25%, with differences under 50% off and 85% right in sign). Trends between faces are barely tested. No measured case had a halogen, a precursor or a large ligand, or was on Mo or a compound.", "A random 75 early fragments were searched again, about three times as hard and from another seed. In rev-vdW-DF2 that found a state over 0.1 eV lower (3% of a mean formation energy) in 6 of them, by at most 0.8 eV. The larger ones among them had had about 50 to 65 starts on PET-MAD, where later ones have 112."], "first_starts_that_became_something_else_on_PET-MAD": {"CH3CNCH3* + CN*": 2, "cyclo[C(CH3)N(CH3)CN]*": 1}, "formation_energy_eV": {"reaction": "4 CH4(g) + 2 NH3(g) → CH3NC(CH3)NC* + 8 H2(g)", "rev-vdW-DF2": 4.62, "r²SCAN+rVV10": 5.33, "optB88-vdW": 4.5, "RPBE": 6.26, "range": "1.76 eV, 34% of their mean size (0.83 eV without RPBE)", "signs": "agree"}, "in_rev-vdW-DF2": {"bonded": "C to 2 Al and 2 Rh; N to 1 Al", "bonds_to_the_slab_Å": {"C1–Rh(s)": [2.0, 2.0], "C1–Al(s)": [2.51, 2.53], "N8–Al(s)": [1.97]}, "own_bonds_Å": {"C1–N2": 1.28, "N2–C3": 1.34, "C3–C4": 1.5, "C3–N8": 1.33, "N8–C9": 1.46}, "bader_charge_e": -0.91, "bader_charges_e": {"C1": 0.15, "N2": -1.27, "C3": 1.05, "C4": 0.03, "N8": -1.33, "C9": 0.32}, "work_function_eV": {"clean": 5.05, "with_it": 4.07}, "d_band_centre_of_the_bonded_atoms_when_clean_eV": -1.61, "largest_move_of_a_slab_atom_Å": 0.56, "poses_and_their_eV_above_it_on_the_structures_mesh": [["C to 2 Al and 2 Rh; N to 1 Al", 0.0], ["C to 1 Al and 2 Rh; N to 1 Al", 0.23], ["C to 1 Rh; N to 1 Al", 0.3], ["C to 1 Rh; N to 1 Rh", 0.4], ["C to 2 Rh; N to 1 Rh", 0.42]], "structure_Å": "C1 0.00 0.00 1.31; N2 -0.10 0.07 2.59; C3 -1.08 0.74 3.22; C4 -1.08 0.72 4.71; H5 -1.02 1.74 5.12; H6 -2.02 0.29 5.10; H7 -0.24 0.13 5.08; N8 -1.99 1.39 2.49; C9 -3.04 2.11 3.20; H10 -2.62 2.91 3.84; H11 -3.65 1.44 3.83; H12 -3.70 2.58 2.46; Al(s) -1.95 1.37 0.52; Al(s) 1.75 -1.24 -0.02; Rh(s) -0.88 -1.09 -0.11; Rh(s) 0.73 1.20 -0.11"}, "run_times": ["a search for a fragment's poses with the learned potential PET-MAD (76 atoms): 463 s on 16 vCPUs (Intel Xeon).", "relaxations with a learned potential, and not DFT (76 atoms): 26 s on one shared H100.", "rev-vdW-DF2 relaxation of a slab, 6 runs (64 to 76 atoms): 21 to 442 s each on 16 vCPUs (AMD EPYC, Intel Xeon).", "rev-vdW-DF2 single point on a slab, with a search for lower electronic states, 3 runs (64 to 76 atoms): 12 to 389 s each on 16 vCPUs (AMD EPYC, Intel Xeon).", "r²SCAN+rVV10 single point on a slab, with a search for lower electronic states, 2 runs (64 to 76 atoms): 72 to 195 s each on 16 vCPUs (AMD EPYC, Intel Xeon).", "optB88-vdW single point on a slab, with a search for lower electronic states, 2 runs (64 to 76 atoms): 21 to 70 s each on 16 vCPUs (AMD EPYC, Intel Xeon).", "RPBE single point on a slab, with a search for lower electronic states, 2 runs (64 to 76 atoms): 18 to 24 s each on 16 vCPUs (AMD EPYC).", "rev-vdW-DF2 force constants of an adsorbate by finite differences in the DFT code, 2 runs (76 atoms): 336 to 527 s each on 16 vCPUs (AMD EPYC, Intel Xeon)."]}